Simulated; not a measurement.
{"step": "Si2H6* → 2 SiH3*", "covered_by": "CH2CHCH2*, 3 in the cell, or 2.9 a nm²", "face": "δ-Ni₂Si(100)", "about": "Part of a network of reactions for the thermal atomic layer deposition of Ni2Si on itself. The slab was cut from the crystal at rev-vdW-DF2's lattice (a = 5.016, b = 3.715, c = 7.040 Å), and is 6.9 Å thick, with its lowest 44% of atoms held and Ni outermost. In rev-vdW-DF2 it had the lowest surface energy, by only 1 to 3%, of 57 endings of 9 low-index faces that aren't polar, each in its smallest cell, at chemical potentials midway between those of the film's equilibria with its two neighbouring solids. In rev-vdW-DF2's tests of this slab with Cl, CO and an adatom, a finer k-mesh than the energies' moved an energy of adsorption by up to 0.007 eV (0.5%), a wider cell (where the site was the same) by 0.009 eV (0.7%), and more held layers by 0.07 eV (5.0%), where the percentages are of those energies' mean size. The film is taken to be this form of the crystal, though it may grow in another, or be amorphous.", "method": "Plane-wave PAW DFT in our DFT code. rev-vdW-DF2 made the structures and vibrations, from starts that learned potentials proposed, and r²SCAN+rVV10, optB88-vdW and RPBE are single points on those structures. optB88-vdW is close kin to rev-vdW-DF2, so their agreement shows little. RPBE has no dispersion, so it binds large fragments too weakly, to the slab and to each other. A star marks what is adsorbed. Energies are electronic, with no zero-point energy unless they say so. PET-MAD ran with D3 dispersion. The slab is Ni48Si24, with its lowest 32 atoms held, in a cell of 1.05 nm² by 25 Å, with a dipole correction. Its k-mesh is 2×2 shifted for structures and 3×3 for energies, which are extrapolated from a Gaussian smearing of 0.2 eV. Each energy had a search for lower electronic states. rev-vdW-DF2's also tested for a magnet, and the other methods have spin only where it found one. In a bond or a structure the slab's atoms are marked (s) and the layer's (l), and z is from the slab's highest atom under the layer alone. Atoms count as bonded within 1.22 times the sum of their covalent radii plus 0.1 Å, and hollows of different stacking aren't told apart. Wavenumbers are with the slab held still, so by the reduced mass the stretch of a bond to one of its atoms is too low, by up to about half where that atom is much the lighter. The layer is held still too, so the stretch of a heavy atom's bond to one of its light atoms can be several times too low. The layer's copies are spectators, and whatever the equation names is added to them. Every structure has that same count, which stay whole on the slab but are arranged anew, and its energy is taken against the layer alone, as its own search arranged it, which needn't be the lowest way. What is added can squeeze the spectators into the rest of a small cell, which can cost more than on a wide face at this coverage. Only a metal atom that is added, bare or in a complex, may bond to spectators, and not if one of its ligands is their like. Any other bond to one counts as another species, and so as another step. Whether such a layer would form, or last at a process's temperature, isn't tested here. Each reactant and product is at its lowest found, in a cell of its own with the whole layer. But Si2H6* was sought by landing the free molecule, so a lower form may lie behind a barrier. A path may pass through such a form, and the values still count from the given one.", "the_layer_alone_in_rev-vdW-DF2": {"copies_by_their_bonds": {"C to 1 Ni (×3)": 3}}, "search": "The learned potential PET-MAD began 18 scans and 40 guesses with the bonds half made, tried tops in 96 further arrangements of the spectators, and refined the lowest. A further search put DFT's top on the clean face among the spectators. DFT tried only the lowest few paths, and a lower one may exist. Moves between sites, of the spectators too, are taken to be faster than the step.", "known_errors": ["Against 15 barriers of small molecules on Ru, Rh, Ir and NiAl, derived from measurements (three are those of functionals that match molecular beams, one of them RPBE), the mean absolute error was 0.41 eV (46% of the mean size) in rev-vdW-DF2, 0.50 (55%) in r²SCAN+rVV10, 0.35 (39%) in optB88-vdW and 0.16 (18%) in RPBE. On average rev-vdW-DF2 put the 7 from the gas 0.56 eV (77%) too low, the 5 splittings on the surface 0.29 eV (31%) too low and the 3 recombinations 0.28 eV (22%) too high. In rev-vdW-DF2, 29 differences between them of over 0.2 eV (0.87 on average) were 58% off, and 86% had the right sign. So rev-vdW-DF2 missed our pass mark (0.2 eV and 25%, with differences under 50% off and 85% right in sign). RPBE met it. Trends between faces are barely tested. No measured case had a halogen, a precursor or a large ligand, or was on Mo or a silicide.", "That check is of clean faces. Among spectators only two values were checked, water's binding among O on Ru and CO's barrier to burning among O on Rh (with 0.44 of a layer, against the measured 0.5), and the mean absolute error was 0.18 eV (20% of the mean size) in rev-vdW-DF2, 0.33 (37%) in r²SCAN+rVV10, 0.18 (21%) in optB88-vdW and 0.27 (30%) in RPBE. These are too few for a pass.", "A lower arrangement may exist. A fragment that is no step's reactant has seldom had such a start.", "Of 161 random states and tops on covered faces, a search twice as long from another seed found one lower by over 0.1 eV for 29 (18%), by 1.12 eV at most, and only a higher one for 25. It found one for 1 of the 2 that had none.", "In 14 random cases with no spin in the narrower cells, VASP's r²SCAN+rVV10 gave the saddles' heights over their two ends within 0.008 eV of this program's on average (1.0% of their mean size), and 0.04 eV at worst."], "outcome": "On the lowest proposed path DFT couldn't converge this step's saddle, so the barrier is only an estimate, which may be too high or too low. The top is no stationary point: DFT relaxed it with its reacting coordinates held where PET-MAD's path was highest, and with springs on any other bond within the adsorbate that was about to part. ", "top_above_the_reactants_eV": {"clean": {"r²SCAN+rVV10": 0.95, "optB88-vdW": 0.67, "RPBE": 0.83}}, "top_above_the_free_molecule_eV": {"clean": {"r²SCAN+rVV10": -2.49, "optB88-vdW": -2.04, "RPBE": -1.23}}, "top_above_the_products_eV": {"clean": {"r²SCAN+rVV10": 2.02, "optB88-vdW": 1.37, "RPBE": 1.49}}, "reaction_energy_eV": {"covered": {"rev-vdW-DF2": -0.51, "r²SCAN+rVV10": -0.51, "optB88-vdW": -0.6, "RPBE": -0.28, "range": "0.32 eV, 67% of their mean size (0.09 eV without RPBE)", "signs": "agree"}, "clean": {"rev-vdW-DF2": -0.85, "r²SCAN+rVV10": -1.06, "optB88-vdW": -0.7, "RPBE": -0.66}}, "entrance": "PET-MAD pressed the molecule through the layer onto the slab and lifted it off in several ways, and DFT relaxed only the highest point of the lowest one or two, with the height of its centre held and springs that keep its bonds from stretching far, which can raise it. A point whose layer then moved by over 0.8 Å is passed over, so the easiest way in may be lower. It lay 5.0 Å from the slab, and at -0.19 eV against the free molecule in rev-vdW-DF2. So no clear barrier over the gas was seen, but the potential may hide one further in. The layer moved by up to 0.3 Å in that relaxation, so a point further in may lie higher.", "in_rev-vdW-DF2": {"apart": {"Si2H6*": "Si to 2 Ni (×2); H to 1 Ni (×4)", "SiH3*": "Si to 2 Ni; H to 1 Ni"}, "at_the_top": {"bonds_to_the_slab_Å": {"Si1–Ni(s)": [2.19, 2.22], "H3–Ni(s)": [1.56], "H4–Ni(s)": [1.55], "Si5–Ni(s)": [2.19, 2.23], "H8–Ni(s)": [1.6]}, "own_bonds_Å": {"Si1–H2": 1.49, "Si1–H3": 1.77, "Si1–H4": 1.77, "Si5–H6": 1.5, "Si1–H7": 1.82, "Si5–H7": 1.77, "Si5–H8": 1.72}, "bader_charge_e": 0.22, "bader_charges_e": {"Si1": 1.71, "H2": -0.63, "H3": -0.38, "H4": -0.36, "Si5": 1.54, "H6": -0.63, "H7": -0.58, "H8": -0.45}, "work_function_eV": {"the_layer_alone": 4.24, "with_it": 4.07}, "wavenumbers_cm-1": "127i 199 211 220 251 333 351 372 384 451 514 546 556 714 814 870 924 969 1024 1592 1657 1660 2109 2169", "to_the_nearest_spectators_Å": ["H4–H(l) 2.16", "Si1–H(l) 2.59", "Si5–H(l) 2.68"]}}, "doubts": ["Some of these results are doubtful; see the notes after them."], "notes_on_the_results": {"doubts": ["On PET-MAD 6 of 56 starts of Si2H6* broke up, so it may split where it reaches the slab, as most of those starts put it in a ready hole in the layer. Its state is only the lowest that stayed whole.", "On PET-MAD 20 of 40 starts of Si2H6* on the clean face broke up, so it may split as it lands. Its state is only the lowest that stayed whole."]}, "run_times": ["a search for a fragment's layers with the learned potential PET-MAD (152 atoms): 7,235 s on 16 vCPUs (AMD EPYC).", "anneals by molecular dynamics, and relaxations with a learned potential, and not DFT (96 atoms): 108 s on one shared H100.", "relaxations with a learned potential, and not DFT (96 atoms): 2 s on one shared H100.", "rev-vdW-DF2 relaxation of a slab in our DFT code, 5 runs (96 atoms): 134 to 288 s each on 16 vCPUs (AMD EPYC).", "rev-vdW-DF2 single point on a slab in our DFT code, with a search for lower electronic states, 3 runs (96 to 104 atoms): 38 to 431 s each on 16 vCPUs (AMD EPYC).", "a search for a fragment's poses with the learned potential PET-MAD (80 atoms): 359 s on 16 vCPUs (AMD EPYC).", "a search for a step's saddles with the learned potential PET-MAD, 3 runs (80 to 104 atoms): 618 to 1,801 s each on 16 vCPUs (AMD EPYC, Intel Xeon).", "a search for a fragment's poses among spectators with the learned potential PET-MAD (104 atoms): 1,478 s on 16 vCPUs (Intel Xeon).", "rev-vdW-DF2 search for a saddle and its ends in our DFT code, with the learned potential PET-MAD choosing the steps (104 atoms): 6,208 s on 16 vCPUs (Intel Xeon).", "r²SCAN+rVV10 single point on a slab in our DFT code, with a search for lower electronic states, 2 runs (96 to 104 atoms): 183 to 363 s each on 16 vCPUs (AMD EPYC, Intel Xeon).", "optB88-vdW single point on a slab in our DFT code, with a search for lower electronic states, 2 runs (96 to 104 atoms): 51 to 65 s each on 16 vCPUs (AMD EPYC).", "RPBE single point on a slab in our DFT code, with a search for lower electronic states, 2 runs (96 to 104 atoms): 38 to 63 s each on 16 vCPUs (AMD EPYC).", "rev-vdW-DF2 force constants of an adsorbate by finite differences in our DFT code, 2 runs (104 atoms): 348 to 595 s each on 16 vCPUs (AMD EPYC, Intel Xeon)."]}